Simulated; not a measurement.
{"formula": "MnCu6Zn2", "space_group": "C2/m", "property": "relaxed structure and formation energy", "method": {"name": "r²SCAN", "program": "dft", "known_error": "On magnetic metals in our tests, it missed measured formation enthalpies by 0.08 eV per atom and volumes by 2% on average. Its competing phases and elements may have used any of our builds. Put on one zero, their energies agreed within 0.13 meV per atom in nine of ten, but about one magnetic run in fifty ended in another state."}, "notes": ["A learned potential took the relaxation's first steps, and DFT finished it. No distortion of lower symmetry was looked for, except any that an order of spins or orbitals brings, so the crystal may be unstable against one.", "The hull is built from a list of measured and predicted phases of these elements, in the same method. Most of those were relaxed by a learned potential and then loosely by DFT, which in a few left the potential's cell as it was.", "In our tests the cohesive energies of 22 transition metals missed by 0.4 eV per atom on average, and a compound carries its elements' errors in proportion.", "The states at the Fermi level are averaged over about 0.1 eV.", "A label such as Cu1 counts that element's sites, in the structure's order.", "The formation energy is relative to antiferromagnetic δ-Mn (lower in r²SCAN than its usual form), fcc Cu and hcp Zn.", "Our list of phases has no other structure of this formula, so none was compared.", "r²SCAN can give a metal moments that are too large, or that the real one lacks, and can choose the wrong order."], "structure": {"cell": {"a": 8.157, "b": 3.633, "c": 7.812, "beta": 107.85}, "sites": [["Mn", "2a", 0, 0, 0], ["Cu", "4i", 0.0052, 0, 0.3385], ["Cu", "4i", 0.3364, 0, 0.4447], ["Cu", "4i", 0.3362, 0, 0.1138], ["Zn", "4i", 0.3246, 0, 0.7686]], "relaxed_in": "r²SCAN", "before_relaxation": {"source": "a calculated one from the Alexandria database", "space_group": "C2/m", "cell": {"a": 8.143, "b": 3.724, "c": 7.839, "beta": 106.69}, "sites": [["Mn", "2a", 0, 0, 0], ["Cu", "4i", 0.0045, 0, 0.3381], ["Cu", "4i", 0.3351, 0, 0.4436], ["Cu", "4i", 0.3358, 0, 0.1123], ["Zn", "4i", 0.3275, 0, 0.7722]]}}, "values": {"formation_energy_eV_per_atom": -0.06, "energy_above_hull_meV_per_atom": 24, "cohesive_energy_eV_per_atom": 3.34, "band_gap_eV": 0.0, "states_at_fermi_level_per_eV_per_atom": 0.29, "unenhanced_sommerfeld_coefficient_mJ_per_K2_per_mol_of_atoms": 0.67, "density_g_per_cm3": 8.55, "volume_Å3_per_atom": 12.24, "magnetic_order": "antiferromagnetic", "kind_of_order_is_decided_in_this_method": true, "net_moment_μB_per_formula_unit": 0.0, "dimensions_of_bonding": 3, "is_polar": false, "nearest_neighbours_Å": {"Cu–Cu": 2.54, "Cu–Zn": 2.54, "Mn–Cu": 2.57}, "neighbours": {"Mn": "8 Cu (4 at 2.57, 2 at 2.61 and 2 at 2.63 Å) and 4 Zn at 2.65 Å [cuboctahedron]", "Cu1": "8 Cu (3 at 2.55, 3 at 2.57 and 2 at 2.61 Å), 3 Zn (1 at 2.56 and 2 at 2.58 Å) and 1 Mn at 2.63 Å [cuboctahedron]", "Cu2": "9 Cu at 2.54 to 2.60 Å and 3 Zn (2 at 2.54 and 1 at 2.56 Å) [cuboctahedron]", "Cu3": "3 Mn (2 at 2.57 and 1 at 2.61 Å), 4 Zn (2 at 2.57, 1 at 2.63 and 1 at 2.67 Å) and 5 Cu (1 at 2.58, 2 at 2.61 and 2 at 2.63 Å) [cuboctahedron]", "Zn": "10 Cu at 2.54 to 2.67 Å and 2 Mn at 2.65 Å [cuboctahedron]"}, "shortest_distances_of_other_pairs_Å": {"Mn–Mn": 3.63, "Zn–Zn": 3.63}, "lowest_mixture_of_other_formulas": [{"formula": "Cu3Zn", "space_group": "Pm-3m", "share_of_atoms": 0.795, "formation_energy_eV_per_atom": -0.076, "structure_is_by_analogy": true}, {"formula": "Mn2Cu", "space_group": "I4/mmm", "share_of_atoms": 0.167, "formation_energy_eV_per_atom": -0.118, "structure_is_from": "our own calculations"}, {"formula": "Cu5Zn8", "space_group": "I-43m", "share_of_atoms": 0.038, "formation_energy_eV_per_atom": -0.126, "structure_is_from": "the Materials Project"}], "energy_above_that_mixture_meV_per_atom": 24}, "run_times": {"relaxation_and_ground_state": ["The learned potential PET-OMat, first guess at the structure, which DFT may not use (9 atoms): 12 s on 4 vCPUs (AMD EPYC).", "r²SCAN single point (9 atoms, 80 k-points, spin-polarised): 12 s on 4 vCPUs (AMD EPYC).", "r²SCAN single point, 13 runs (spin-polarised): from 12 s (9 atoms, 480 k-points, light settings) to 2.2 min (36 atoms, 180 k-points, light settings) on 16 vCPUs (AMD EPYC), summing to 8.0 min.", "r²SCAN relaxation, 2 runs (spin-polarised, 6 steps): 24 s (9 atoms, 320 k-points) and 30 s (18 atoms, 160 k-points) on 16 vCPUs (AMD EPYC).", "r²SCAN single point with band energies (18 atoms, 480 k-points, bands at 294 k-points, spin-polarised): 78 s on 16 vCPUs (AMD EPYC).", "Together these used 2.7 vCPU-hours."]}}